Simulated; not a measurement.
{"formula": "Cr0.25Ti0.75N", "space_group": "Fm-3m", "property": "random alloy", "of": {"alloy": "Cr1-xTixN", "x": 0.75}, "method": {"name": "r²SCAN on a special quasirandom cell of 64 atoms, at 0 K and without the entropy of mixing", "program": "The DFT code, and icet 4.0 for the arrangement", "known_error": "We have no test on such alloys, and in our tests on eight alloys of two metals, the mixing energy missed the measured or fitted one by 17 meV per atom on average, and by 48 in Cu–Au."}, "notes": ["The cell's spins were started in the antiferromagnetic order that was found for CrN. No other start was tried, so a lower state may exist, and a real alloy's spins may be disordered. The mixing energy is taken from each end member's own lowest state, which for TiN has no moments.", "In our tests on metals, r²SCAN made strong magnets' moments 14% too large on average, and gave moments to many that have no magnetic order, which can also shift a mixing energy.", "Without a U, r²SCAN's gap in a compound with moments on an open d shell can be several times too narrow, or missing.", "The distances are means over each shared site's 6 nearest atoms."], "values": {"mixing_energy_meV_per_atom": 36.1, "interaction_parameter_eV_per_shared_site": 0.385, "formation_energy_eV_per_atom": -1.637, "net_spin_moment_μB_per_atom": null, "mean_sizes_of_spin_moments_in_atomic_spheres_μB": {"Cr": 2.24, "Ti": 0.07}, "density_g_per_cm3": 5.59, "volume_Å3_per_atom": 9.35, "volume_above_vegards_law_percent": 0.3, "mean_nearest_neighbour_distances_Å": {"Cr–N": 2.09, "Ti–N": 2.11}}, "structure": {"cell": {"a": 4.213}, "sites": [[{"Cr": 0.25, "Ti": 0.75}, "4a", 0, 0, 0], ["N", "4b", 0.5, 0.5, 0.5]], "relaxed_in": "r²SCAN", "starting_structure": "one between the relaxed CrN and TiN, both begun in the structure of CrN, which is a measured one from the Crystallography Open Database"}, "ground_state": {"method": "r²SCAN", "program": "dft", "energy_above_hull_meV_per_atom": 36}, "notes_on_the_results": {"notes": ["The cell has no gap in r²SCAN, so HSE06 wasn't run.", "The mixing energy takes the end members on the cell's own k-points, and would be 35.6 meV per atom with them on their usual meshes. In our tests on small cells of metals, the k-points left errors of up to 4 meV per atom in the mixing energy.", "The cell's net moment of 0.06 μB per atom doesn't count as a value, since it depends on how this one arrangement shares the atoms between the two directions of spin.", "The structure is the supercell's average, in CrN's symmetry, and the atoms lie up to 0.05 Å from its sites. A learned potential took the relaxation's first steps, and DFT finished it.", "The formation energy is relative to antiferromagnetic bcc Cr, ω-Ti (lower in r²SCAN than its usual form) and N₂ molecules."]}, "run_times": {"this_property": ["r²SCAN single point, 13 runs: from 2 s (2 atoms, 8×8×8 k-mesh, spin-polarised) to 16 s (8 atoms, 1,024 k-points, spin-polarised, light settings) on 4 vCPUs, summing to 96 s.", "r²SCAN single point, 2 runs (8 atoms, 1,024 k-points, spin-polarised, light settings): 7 to 9 s each on 16 vCPUs (AMD EPYC).", "r²SCAN relaxation, 6 runs (spin-polarised): from 5 s (2 atoms, 17×17×17 k-mesh, 6 steps) to 13 s (8 atoms, 256 k-points, 7 steps) on 4 vCPUs, summing to 53 s.", "r²SCAN relaxation, 2 runs (8 atoms, spin-polarised): 6 s (270 k-points, 8 steps) and 8 s (486 k-points, 7 steps) on 16 vCPUs.", "r²SCAN single point with band energies, 3 runs (8 atoms, 864 k-points, spin-polarised): from 8 s (bands at 10 k-points) to 17 s (bands at 301 k-points) on 4 vCPUs, summing to 38 s.", "The learned potential PET-MAD, first guess at the structure, which DFT may not use (2 atoms): 12 s on 4 vCPUs (AMD EPYC).", "r²SCAN single point, 6 runs (2 atoms): from 2 s (432 k-points, spin-polarised) to 4 s (4,608 k-points) on 4 vCPUs (AMD EPYC), summing to 18 s.", "r²SCAN single point, 2 runs (spin-polarised): 6 s (8 atoms, 1,152 k-points) and 3.1 min (64 atoms, 144 k-points) on 16 vCPUs (AMD EPYC).", "r²SCAN relaxation, 5 runs (2 atoms): from 4 s (12×12×12 k-mesh, spin-polarised, 2 steps) to 6 s (22×22×22 k-mesh, 4 steps) on 4 vCPUs (AMD EPYC), summing to 26 s.", "r²SCAN relaxation (64 atoms, 90 k-points, spin-polarised, 6 steps): 5.9 min on 16 vCPUs (AMD EPYC).", "r²SCAN single point with band energies (2 atoms, 13×13×13 k-mesh, bands at 332 k-points): 3 s on 4 vCPUs (AMD EPYC).", "The learned potential PET-OMat, relaxations of the shaken end members, with the choice of their supercell (64 atoms): 18 s on 4 vCPUs (AMD EPYC).", "icet and the learned potential PET-OMat, search for a special quasirandom structure, and its relaxation to start DFT from (64 atoms): 25 s on 4 vCPUs (AMD EPYC).", "Together these used 2.9 vCPU-hours.", "Its runs, timed or not, include those on its pure end members."]}}